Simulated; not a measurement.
{"formula": "SrPu2H8", "space_group": "C2/m", "property": "band gap", "method": {"name": "HSE06, without phonons or spin–orbit coupling", "program": "dft", "known_error": "We have no test on such magnets, and in our tests on four magnetic dioxides of actinides HSE06 missed the measured gap by 0.3 eV on average."}, "notes": ["HSE06's band edges were sought on its k-mesh, at points where the ground state's bands lie at or near their edges, and where its own levels pointed to a narrower gap. So a place that symmetry doesn't fix is usually taken from those bands, and is only rough.", "Spin–orbit coupling, which is left out, splits a partly filled f shell, and may change this gap markedly.", "Coordinates of k are in the reciprocal axes of the conventional cell.", "The remaining notes are on the crystal's structure and ground state.", "A partly filled 5f shell has several states in r²SCAN, and a calculation can end in one that is up to 0.1 eV per atom above the lowest, with another gap and another ranking of the magnetic orders. An order of the 5f electrons can distort a crystal far more here than it really does: in our tests it strained a cubic one by 3.5%.", "r²SCAN puts the filled 5f levels of plutonium too high and the empty ones too low, so the real gap may be much wider than r²SCAN's.", "r²SCAN can choose the wrong magnetic order, or give one to a crystal that really has none."], "caution": "The crystal's structure or ground state is in some doubt; see the notes after the results.", "structure": {"cell": {"a": 12.599, "b": 3.784, "c": 5.584, "beta": 115.35}, "sites": [["Sr", "2a", 0, 0, 0], ["Pu", "4i", 0.3199, 0, 0.3374], ["H", "4i", 0.1566, 0, 0.4331], ["H", "4i", 0.1704, 0, 0.8993], ["H", "4i", 0.3215, 0, 0.7691], ["H", "4i", 0.4958, 0, 0.2957]], "relaxed_in": "r²SCAN", "starting_structure": "a guess, made by putting other elements into a known structure and scaling its cell"}, "values": {"band_gap_eV": 2.51, "gap_type": "indirect", "valence_top_at": "zone-boundary point k = (1, 0, 0)", "conduction_bottom_at": "near k = (1, 0.33, 0)", "least_direct_gap_eV": 2.78, "least_direct_gap_at": "near k = (1, 0.31, 0)", "band_gap_with_spin_orbit_eV": null}, "ground_state": {"method": "r²SCAN", "program": "dft", "energy_above_hull_meV_per_atom": 8, "band_gap_eV": 0.88, "band_gap_with_spin_orbit_eV": 0.65, "magnetic_order": "antiferromagnetic"}, "notes_on_the_results": {"notes": ["HSE06 with spin–orbit coupling isn't set up here for magnets. The change that the coupling makes in r²SCAN would leave a gap of 2.28 eV, but what it does to this partly filled shell there needn't hold in HSE06.", "The remaining notes are on the crystal's structure and ground state.", "The crystal's relaxation began in space group Immm with 11 atoms in the primitive cell, and didn't keep that symmetry.", "The ground state's moments on plutonium are the spins alone, without the orbital moments that spin–orbit coupling brings. The real moments on plutonium, and their order, may be quite different, or they may vanish.", "Against the structure on which the magnetic orders were first compared, the lowest one's relaxation strains the crystal by up to 4.5% and shifts atoms by up to 0.28 Å."]}, "run_times": {"this_property": ["HSE06 single point with band energies, 2 runs (11 atoms, 72 k-points, bands at 8 k-points, spin-polarised): 2.1 to 2.6 min each on 16 vCPUs.", "PBEsol+U single point, 2 runs (11 atoms, 36 k-points, spin-polarised): 8 to 13 s each on 4 vCPUs (Intel Xeon).", "PBEsol+U search for the lowest filling of the orbitals (11 atoms, 36 k-points, spin-polarised, light settings): 19 s on 4 vCPUs (Intel Xeon).", "Together these used 79 vCPU-minutes."]}}